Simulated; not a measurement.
{"formula": "C8H12ClNO2", "space_group": "Cc", "property": "relaxed structure and formation energy", "method": {"name": "r²SCAN+rVV10", "program": "dft", "known_error": "On molecular and organic crystals with hydrogen in our tests, none with a Hubbard U, it put 14 formation energies 0.1 eV per atom below their measured enthalpies, and made volumes 5% too small, on average. Its competing phases and elements may have used any of our builds. Put on one zero, their energies agreed within 0.13 meV per atom in nine of ten, but about one magnetic run in fifty ended in another state."}, "notes": ["The hull is built from a list of measured and predicted phases of these elements, in the same method. Most of those were relaxed by a learned potential and then loosely by DFT, which in a few left the potential's cell as it was.", "The formation energy leaves out zero-point energy, which matters with so much hydrogen, and in our tests those of compounds rich in N–H bonds lay 0.06 to 0.19 eV per atom below their measured enthalpies.", "The cohesive energy is relative to free atoms, and not to free molecules.", "An organic compound can lie far above the hull and still keep, since its bonds change only over high barriers.", "The groups are judged by their atoms' distances, and leave out bonds to metals.", "A label such as C1 counts that element's sites, in the structure's order.", "The formation energy is relative to graphite, H₂ molecules, O₂ molecules, N₂ molecules and Cl₂ molecules.", "Our list of phases has no other structure of this formula, so none was compared.", "In a crystal of molecules, the gap in r²SCAN+rVV10 was typically 35 to 45% narrower than by G₀W₀ in our tests."], "values": {"formation_energy_eV_per_atom": -0.355, "energy_above_hull_meV_per_atom": 142, "cohesive_energy_eV_per_atom": 4.58, "band_gap_eV": 3.34, "gap_is_direct": true, "least_direct_gap_eV": 3.34, "density_g_per_cm3": 1.39, "volume_Å3_per_atom": 9.47, "magnetic_order": "none", "covalent_groups_of_non_metals_per_formula_unit": {"C8H10NO": 1, "H2O": 1}, "dimensions_of_bonding": 0, "is_polar": true, "nearest_neighbours_Å": {"H–O": 0.98, "H–N": 1.04, "C–H": 1.08, "C–O": 1.23, "C–C": 1.38, "H–Cl": 2.06}, "neighbours": {"C1, C3, C4 and C6": "1 H at 1.08 to 1.09 Å and 2 C at 1.38 to 1.40 Å (C–C–C 119 to 121°)", "C2": "2 C at 1.39 Å and 1 N at 1.45 Å", "C5": "3 C (2 at 1.40 and 1 at 1.48 Å)", "C7": "3 H at 1.09 Å and 1 C at 1.50 Å", "C8": "1 O at 1.23 Å and 2 C at 1.48 and 1.50 Å", "H1, H2, H4, H8, H9, H11 and H12": "1 C at 1.08 to 1.09 Å", "H3 and H6": "1 O at 0.98 Å, facing 1 Cl at 2.08 to 2.15 Å (O–H···Cl 169 to 171°)", "H5 and H7": "1 N at 1.04 to 1.06 Å, facing 1 O at 1.62 to 1.72 Å (N–H···O 173 to 176°)", "H10": "1 N at 1.05 Å, facing 1 Cl at 2.06 Å (N–H···Cl 170°)", "O1": "1 C at 1.23 Å", "O2": "2 H at 0.98 Å (105° apart)", "N": "3 H (1 at 1.04, 1 at 1.05 and 1 at 1.06 Å) and 1 C at 1.45 Å", "Cl": "2 H at 2.06 and 2.08 Å (106° apart)"}, "lowest_mixture_of_other_formulas": [{"formula": "C", "share_of_atoms": 0.292}, {"formula": "H2O", "space_group": "R-3", "share_of_atoms": 0.25, "formation_energy_eV_per_atom": -1.067, "structure_is_from": "the Materials Project"}, {"formula": "NH4Cl", "space_group": "P-43m", "share_of_atoms": 0.25, "formation_energy_eV_per_atom": -0.706, "structure_is_from": "the Materials Project"}, {"formula": "CH4", "space_group": "I-43m", "share_of_atoms": 0.208, "formation_energy_eV_per_atom": -0.258, "structure_is_from": "the Materials Project"}], "energy_above_that_mixture_meV_per_atom": 142}, "measured": ["Measured at an unlisted temperature: a = 7.690 Å, b = 17.930 Å, c = 7.095 Å and β = 95.70° (Acta Crystallographica E, 2004; COD 2203364). The relaxed volume is 6.6% smaller. In the measured cell, the relaxed fractional coordinates put every atom within 0.25 Å of its measured place.", "Measured: volume 10.14 Å³/atom (293 K, diffraction)."], "structure": {"cell": {"a": 7.502, "b": 17.66, "c": 6.873, "beta": 92.97}, "sites": [["C", "4a", 0, 0.0106, 0], ["C", "4a", 0.0171, 0.0674, 0.5111], ["C", "4a", 0.1475, 0.0551, 0.0512], ["C", "4a", 0.1765, 0.102, 0.5727], ["C", "4a", 0.3091, 0.0218, 0.1151], ["C", "4a", 0.3223, 0.0571, 0.6253], ["C", "4a", 0.4527, 0.1528, 0.159], ["C", "4a", 0.4658, 0.0685, 0.1771], ["H", "4a", 0.0799, 0.3207, 0.7012], ["H", "4a", 0.1341, 0.1161, 0.0441], ["H", "4a", 0.1547, 0.3065, 0.2798], ["H", "4a", 0.187, 0.1632, 0.5814], ["H", "4a", 0.2624, 0.415, 0.8865], ["H", "4a", 0.3265, 0.3181, 0.413], ["H", "4a", 0.3156, 0.3642, 0.097], ["H", "4a", 0.3493, 0.1743, 0.2511], ["H", "4a", 0.3738, 0.4638, 0.4521], ["H", "4a", 0.3975, 0.3397, 0.8762], ["H", "4a", 0.4476, 0.0827, 0.6763], ["H", "4a", 0.4133, 0.1691, 0.0093], ["O", "4a", 0.1022, 0.4625, 0.7452], ["O", "4a", 0.2514, 0.3427, 0.3107], ["N", "4a", 0.3633, 0.3853, 0.9642], ["Cl", "4a", 0.453, 0.2626, 0.6617]], "relaxed_in": "r²SCAN+rVV10", "before_relaxation": {"source": "a measured one from the Crystallography Open Database", "space_group": "Cc", "cell": {"a": 7.69, "b": 17.93, "c": 7.095, "beta": 95.7}, "sites": [["C", "4a", 0, 0.0087, 0], ["C", "4a", 0.0186, 0.0677, 0.5094], ["C", "4a", 0.1437, 0.0529, 0.0522], ["C", "4a", 0.1765, 0.101, 0.5716], ["C", "4a", 0.3039, 0.0211, 0.1161], ["C", "4a", 0.3188, 0.0564, 0.6252], ["C", "4a", 0.4494, 0.1502, 0.1546], ["C", "4a", 0.4606, 0.0673, 0.1783], ["H", "4a", 0.0582, 0.3276, 0.7036], ["H", "4a", 0.1272, 0.1056, 0.0462], ["H", "4a", 0.1702, 0.3045, 0.2582], ["H", "4a", 0.1842, 0.1553, 0.5732], ["H", "4a", 0.2828, 0.412, 0.8971], ["H", "4a", 0.3262, 0.3175, 0.3772], ["H", "4a", 0.3305, 0.3657, 0.0623], ["H", "4a", 0.3569, 0.1692, 0.2224], ["H", "4a", 0.3922, 0.4719, 0.4612], ["H", "4a", 0.3978, 0.3483, 0.8831], ["H", "4a", 0.4222, 0.0786, 0.6692], ["H", "4a", 0.426, 0.1621, 0.0226], ["O", "4a", 0.0926, 0.4625, 0.7491], ["O", "4a", 0.2586, 0.3349, 0.2848], ["N", "4a", 0.3678, 0.385, 0.958], ["Cl", "4a", 0.4436, 0.2664, 0.6611]]}}, "notes_on_the_results": {"notes": ["DFT reaches this structure both by itself and after a learned potential has taken the relaxation's first steps. No distortion of lower symmetry was looked for, except any that an order of spins or orbitals brings, so the crystal may be unstable against one.", "Its volume ends 7% smaller than in the measured structure from which it began. The calculation leaves out thermal and zero-point expansion.", "The strongest bonds, judged by their lengths, form separate C₈H₁₀ON and H₂O groups and single Cl atoms, and the shortest contact between those is H–O at 1.62 Å. Between atoms other than H it is O–N at 2.67 Å.", "No moments survive from a start with parallel spins.", "The band gap is direct, at the zone-boundary point k = (0.5, 0.5, 0). Here k is in the reciprocal axes of the conventional cell."]}, "run_times": {"relaxation_and_ground_state": ["The learned potential PET-MAD, first guess at the structure, which DFT may not use (48 atoms): 36 s on 4 vCPUs (AMD EPYC).", "r²SCAN+rVV10 single point, 2 runs (48 atoms, 24 k-points, spin-polarised): 14 to 19 s each on 16 vCPUs (Intel Xeon).", "r²SCAN+rVV10 relaxation, 5 runs (48 atoms): from 16 s (24 k-points, 2 steps) to 52 s (24 k-points, 12 steps) on 16 vCPUs, summing to 2.1 min.", "r²SCAN+rVV10 single point with band energies, 3 runs (48 atoms, 24 k-points): from 21 s (bands at 36 k-points) to 24 s (bands at 68 k-points) on 16 vCPUs (Intel Xeon), summing to 68 s.", "Together these used 62 vCPU-minutes."]}}